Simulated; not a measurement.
{"material": "amorphous Sb₂₇Ga₉Ge₅Te₅₉", "family": "selector and phase-change alloys", "design": {"base": "Te", "second": "Ga", "second_percent": 9, "third": "Ge", "third_percent": 5, "fourth": "Sb", "fourth_percent": 27}, "nominal_atomic_percent": {"Ga": 9.0, "Ge": 5.0, "Sb": 27.0, "Te": 59.0}, "method": "One cell of this glass, which learned potentials quenched from the melt and DFT then relaxed. One cell's values scatter about the glass's. The melts were cooled under a load, which was chosen to bring six trial glasses near their measured densities. So fast a quench leaves more disorder than a real glass has, and the composition may really crystallise or unmix. VASP then calculated the cells in r²SCAN+rVV10 at one k-point, without spin. A cell counts as relaxed if no force is over 0.15 eV/Å. A learned potential proposes how the ions follow a strain or a field, and directions in which it slides are pinned. That can leave one cell's modulus a fifth too high. The moduli are Voigt's averages, an upper bound. Neighbours are counted within 0.4 Å of the sum of their covalent radii but not across four-membered rings, and their means are over the atoms. The mean bond length averages each kind of bond's median. The formation energy is from the elements' crystals and molecules, whose runs had their own cutoff and k-meshes, with no correction. The electrons' responses are plain r²SCAN's. The spectrum is of independent electrons on a finer mesh, with the empty bands raised by HSE06's shift. Tauc's line is fitted where α is 100,000 to 400,000 per cm. The index is at 1550 nm, from that spectrum alone. The index leaves out the defects' absorption, below the Tauc gap or under 0.25 eV in r²SCAN. A nearly gapless cell's index can be a fifth from the others'.", "check_against_measurements": {"summary": "Against measurements on chalcogenide films and glasses, this method's mean error, and its root-mean-square error in a change, were: density 3% low and 4% (32 cases, and 1 with no value); Young's modulus 14% low and 20% (32 cases); index 7% high and 11% (18 cases); dielectric constant κ 4% high and 24% (8 cases, and 2 with no value); Tauc gap 22% low and 29% (27 cases). Over amorphous materials of all sorts, they were 1% high and 2% for 50 bond lengths, and 1% high and 13% for 53 coordination numbers. Between like materials the Tauc gap did no better than predicting no change. There were too few cases to judge dielectric constant κ. No formation energy or thermal conductivity was compared.", "properties": {"density": {"bar": "met", "least_change_taken_as_resolved": "10%"}, "Young's modulus": {"bar": "missed, with an error in a change of 20%, against a bar of 13% and 44% for predicting no change", "least_change_taken_as_resolved": "22%"}, "refractive index": {"bar": "missed, with an error in a change of 11%, against a bar of 3.5% and 22% for predicting no change", "least_change_taken_as_resolved": "13%"}, "mean bond length": {"bar": "missed, with an error in a change of 2.7% among films, against a bar of 2% and 22% for predicting no change", "least_change_taken_as_resolved": "4%"}, "mean coordination number": {"bar": "missed, with an error in a change of 13% (15% among films), against a bar of 10% and 69% for predicting no change", "least_change_taken_as_resolved": "17%"}}, "failed": {"Tauc gap, between like materials": "an error in a change of 29%, against a bar of 9% and 24% for predicting no change"}}, "atoms_in_the_cell": {"Ga": 9, "Ge": 5, "Sb": 27, "Te": 59}, "density_g_per_cm3": 5.675, "youngs_modulus_gpa": 26.473, "mean_coordination": 2.7, "mean_bond_length_angstrom": 2.794, "formation_energy_ev_per_atom": -0.068, "refractive_index": 4.43, "tauc_gap_ev": 0.839, "bulk_modulus_gpa": 18.384, "shear_modulus_gpa": 10.505, "hse06_gap_between_levels_at_gamma_ev": 0.991, "failures": ["It gave no response to a field. Its Born charges missed their sum rule by over 0.1 e an atom, as a stalled run's can, and it is left out."], "structure_from_the_learned_potential": {"cubic_cell_side_angstrom": 14.882, "positions_angstrom": {"Ga": [[10.243, 7.63, 14.535], [11.96, 11.07, 1.418], [4.19, 3.719, 13.716], [8.882, 1.233, 9.932], [0.089, 12.933, 13.869], [8.55, 4.896, 8.311], [8.863, 4.771, 13.192], [5.376, 9.392, 10.724], [12.301, 1.577, 3.452]], "Ge": [[6.87, 5.369, 5.005], [7.539, 13.471, 12.448], [4.006, 9.838, 3.305], [6.785, 5.666, 0.732], [1.11, 6.213, 14.689]], "Sb": [[10.305, 7.958, 7.311], [12.122, 13.272, 7.791], [12.414, 4.642, 14.578], [0.739, 12.948, 9.954], [3.309, 13.191, 1.889], [13.794, 9.663, 9.849], [5.354, 0.689, 4.955], [9.451, 0.506, 5.851], [0.125, 1.546, 0.386], [4.457, 6.514, 5.568], [12.844, 8.587, 4.791], [5.816, 12.775, 10.455], [14.077, 2.018, 6.898], [2.79, 6.659, 10.455], [0.535, 7.973, 5.968], [8.116, 11.497, 0.563], [1.362, 0.809, 10.713], [8.849, 2.502, 2.36], [11.575, 6.492, 10.757], [4.175, 8.43, 14.278], [5.12, 12.677, 5.605], [14.777, 8.12, 1.46], [7.601, 9.322, 4.153], [5.021, 2.533, 9.61], [1.631, 3.461, 7.509], [11.228, 13.234, 13.283], [0.714, 4.624, 3.646]], "Te": [[12.128, 1.547, 0.825], [12.629, 12.739, 10.586], [4.614, 5.598, 8.195], [10.564, 3.266, 4.499], [9.25, 0.574, 12.438], [6.79, 0.065, 8.729], [9.538, 5.401, 0.972], [13.126, 10.998, 13.914], [0.368, 13.677, 1.492], [10.976, 1.2, 8.377], [1.914, 7.625, 3.507], [5.346, 10.691, 13.011], [2.004, 12.103, 12.396], [3.02, 0.952, 8.111], [3.398, 1.236, 14.14], [14.869, 1.809, 3.866], [13.899, 10.725, 7.242], [6.796, 3.245, 14.011], [8.455, 12.77, 6.876], [10.98, 9.274, 9.893], [6.005, 11.9, 2.994], [10.113, 9.234, 1.688], [7.679, 0.064, 3.386], [3.187, 9.611, 9.135], [4.845, 0.62, 11.8], [7.889, 3.658, 10.497], [6.386, 3.953, 2.824], [5.399, 6.897, 11.555], [14.731, 14.177, 7.05], [7.746, 7.36, 8.339], [14.23, 6.804, 9.515], [14.376, 5.319, 6.123], [0.064, 4.177, 13.358], [3.263, 12.325, 8.463], [11.129, 5.102, 8.135], [14.059, 0.358, 12.828], [6.596, 13.887, 14.817], [2.486, 10.194, 0.926], [7.321, 3.359, 6.589], [3.378, 5.271, 0.772], [9.017, 6.794, 4.551], [2.94, 3.934, 11.356], [13.805, 10.792, 3.285], [7.273, 10.612, 9.402], [14.305, 2.627, 9.755], [1.61, 8.032, 12.825], [2.51, 12.228, 4.465], [12.881, 6.445, 2.785], [5.506, 9.272, 6.057], [9.195, 11.303, 12.728], [3.602, 0.984, 2.818], [3.113, 3.722, 4.98], [5.95, 8.108, 2.054], [10.304, 13.188, 1.338], [11.116, 3.657, 12.284], [8.682, 7.309, 12.457], [9.945, 10.668, 5.78], [12.675, 7.41, 13.593], [11.631, 14.146, 4.594]]}}, "structure_relaxed_by_dft": {"cubic_cell_side_angstrom": 15.117, "positions_angstrom": {"Ga": [[10.403, 7.62, 14.964], [12.043, 11.234, 1.454], [4.209, 4.069, 13.948], [9.149, 1.255, 10.205], [0.032, 13.178, 14.136], [8.782, 5.045, 8.49], [8.939, 4.995, 12.768], [5.39, 9.763, 10.842], [12.42, 1.487, 3.57]], "Ge": [[7.003, 5.44, 5.198], [7.757, 13.707, 12.622], [3.951, 9.731, 3.177], [7.382, 5.63, 1.125], [1.071, 6.352, 14.75]], "Sb": [[10.441, 8.136, 7.371], [12.408, 13.469, 7.854], [12.652, 4.747, 14.771], [0.681, 13.256, 10.119], [3.705, 13.238, 1.842], [13.998, 10.035, 9.95], [5.362, 0.404, 5.31], [9.552, 0.49, 6.058], [0.018, 1.409, 0.539], [4.538, 6.651, 5.629], [12.941, 8.686, 4.708], [5.94, 13.134, 10.676], [14.305, 2.072, 7.11], [3.154, 6.728, 10.214], [0.417, 8.063, 5.921], [7.984, 11.618, 0.443], [1.23, 0.83, 11.059], [8.898, 2.285, 2.545], [12.111, 6.578, 10.627], [4.196, 8.488, 14.278], [5.144, 12.543, 5.814], [14.922, 8.216, 1.22], [7.719, 9.358, 4.26], [4.946, 2.555, 9.88], [1.648, 3.528, 7.589], [11.307, 13.508, 13.748], [0.624, 4.591, 3.697]], "Te": [[12.321, 1.479, 0.929], [12.976, 13.061, 10.708], [4.765, 5.409, 8.139], [10.649, 3.174, 4.581], [9.338, 0.678, 12.752], [7.032, 0.127, 9.014], [9.979, 5.445, 1.34], [13.241, 11.257, 14.178], [0.514, 13.836, 1.513], [11.13, 1.232, 8.524], [1.769, 7.754, 3.454], [5.264, 10.907, 13.213], [1.918, 12.442, 12.573], [3.007, 1.053, 8.395], [3.485, 1.572, 14.286], [14.966, 1.804, 4.031], [13.867, 10.895, 7.265], [6.89, 3.893, 14.3], [8.526, 13.037, 7.144], [11.22, 9.296, 10.108], [6.238, 11.861, 2.886], [10.157, 9.449, 1.675], [7.683, 15.044, 3.619], [3.245, 9.964, 9.227], [5.218, 0.926, 12.232], [8.016, 3.719, 10.606], [6.556, 3.921, 3.013], [5.594, 7.213, 11.495], [14.985, 14.463, 7.149], [8.082, 7.516, 8.795], [14.622, 7.167, 9.468], [14.526, 5.398, 6.16], [0.055, 4.25, 13.53], [3.464, 12.587, 8.293], [11.364, 5.247, 8.113], [14.196, 0.381, 13.11], [6.677, 14.108, 14.984], [2.583, 10.211, 0.848], [7.533, 3.453, 6.79], [3.298, 5.556, 0.764], [9.182, 6.859, 4.784], [3.015, 4.175, 11.522], [13.907, 10.942, 3.296], [7.405, 10.938, 9.674], [14.494, 2.694, 9.979], [1.699, 8.05, 12.814], [2.731, 12.0, 4.278], [13.11, 6.596, 2.726], [5.724, 9.233, 6.266], [9.459, 11.644, 12.705], [3.628, 0.668, 3.178], [3.01, 3.748, 5.015], [6.326, 7.881, 1.741], [10.245, 13.292, 1.376], [11.229, 3.741, 12.583], [8.752, 7.575, 12.962], [9.773, 10.85, 5.811], [12.8, 7.498, 13.871], [11.699, 14.321, 4.74]]}}, "run_times": ["melt and quench on a learned NEP in LAMMPS, and an anneal on PET-MAD-S 1.6, 6 runs (100 atoms): 653 to 1,882 s each on 4 vCPUs (AMD EPYC, Intel Xeon).", "r²SCAN+rVV10 relaxation in VASP, 6 runs (100 atoms): 705 to 2,115 s each on 16 vCPUs (AMD EPYC, Intel Xeon).", "r²SCAN response to a field in VASP (100 atoms): 4,681 s on 16 vCPUs (AMD EPYC).", "r²SCAN+rVV10 elastic constants in VASP, 6 runs (100 atoms): 718 to 1,499 s each on 16 vCPUs (AMD EPYC, Intel Xeon).", "HSE06 levels in VASP, 4 runs (100 atoms): 208 to 290 s each on 16 vCPUs (AMD EPYC, Intel Xeon).", "r²SCAN optical spectrum in VASP, 4 runs (100 atoms): 445 to 686 s each on 16 vCPUs (AMD EPYC, Intel Xeon).", "r²SCAN response to a field in VASP, with no result, 3 runs: 78 to 6,171 s each on 16 vCPUs (Intel Xeon)."]}